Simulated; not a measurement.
{"formula": "Be", "space_group": "P6_3/mmc", "property": "the optical frequencies, with the atoms that move in each", "method": {"name": "lattice dynamics at Γ, starting from the crystal as relaxed in optB86b-vdW", "program": "VASP 6.6.1", "run_in": "optB86b-vdW", "as_run": ["VASP calculated the vibrations at Γ from displacements in optB86b-vdW, for the relaxed crystal."], "in_general": "The harmonic frequencies at the zone centre of the primitive cell are calculated in the ground state's own method and magnetic order, for a metal or an insulator. They leave out the longitudinal shift, anharmonicity and the rest of the zone, so they can't show that a crystal is stable. Against 15 or more crystals' measurements, r²SCAN's and HSE06's highest frequency was typically 2 or 3% off, more if soft. Our DFT code gives the force constants, or VASP the forces on displaced atoms, from which our own scripts take them. The scripts impose the crystal's symmetry and the acoustic sum rule, and find the modes."}, "notes": ["VASP calculated the vibrations at Γ from displacements in optB86b-vdW, for the relaxed crystal."], "values": {"lowest_optical_vibration_at_Γ_in_cm⁻¹": 470, "highest_vibration_at_Γ_without_the_longitudinal_shift_in_cm⁻¹": 694}, "structure": {"cell": {"a": 2.265, "c": 3.555}, "sites": [["Be", "2c", "1/3", "2/3", 0.25]], "relaxed_in": "optB86b-vdW", "starting_structure": "a measured one from the Crystallography Open Database"}, "notes_on_the_results": {"notes": ["Optical vibrations at Γ in cm⁻¹: 470 (×2), 694.", "The root mean square of all the frequencies at Γ, with the three acoustic ones as zero, is 392 cm⁻¹."]}, "run_times": {"this_calculation": ["VASP, optB86b-vdW forces in one displaced cell for Γ phonons, 2 runs (2 atoms, 15,979 k-points): 38 to 44 s each on 16 vCPUs."]}}